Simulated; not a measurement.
{"formula": "Cs2Rb3TlCl6", "space_group": "C2/m", "property": "orbital make-up of the electronic states", "method": {"name": "r²SCAN+rVV10, with Löwdin's projections of the states", "program": "our DFT code", "known_error": "In our tests on 61 crystals, our DFT code and VASP agreed within 0.05 eV on a centre and 1 point on a share nine times in ten, but another choice of orbitals often changes a share by 10 to 60% of itself, and typically moves a centre by 0.1 eV, or by 0.3 for an early metal's d and 0.7 for a metal's p."}, "notes": ["Our DFT code projects the states on free atoms' orbitals, made orthogonal by Löwdin's method, and our own script averages over energy, so counts and shares are approximate.", "A shell's centre is the mean energy of the middle 80% of its filled states, over all its element's atoms, and its marks are the means around their 10% and 90% points. Its count includes its share of the bonds, so a formally empty shell has one too.", "Energies are from the valence-band top, and states are counted down to −17 eV. A shell may have gaps between its marks, so its centre is a mean and needn't be a level. Weight in a distant band can pull a mark far out, and the centre too.", "The shares of the highest filled and the lowest empty state are means over any states that are degenerate with them. Those within 0.3 eV can differ, since a flatter band nearby can outweigh that state.", "The rest of the states lies in shells that aren't named, such as most elements' outer s, or in no orbital, as between the atoms. Most metals' empty p shells aren't projected on, so their neighbours' counts and shares take in part of that weight.", "The empty d shell of Cs isn't projected on, so the other atoms' shares take in part of that weight.", "These states are calculated without spin–orbit coupling, which would split Cs 5p, Rb 4p and Tl 6p.", "The remaining notes are on the crystal's structure and ground state.", "Without spin–orbit coupling, the gap in r²SCAN+rVV10 of a halide of Tl or Pb is typically about 10% too narrow.", "With spin–orbit coupling a gap in r²SCAN+rVV10 is usually too narrow, so it needn't be nearer the real one than the gap without."], "values": {"filled_shells": {"Cs 5p": {"electrons_per_atom": 6.0, "centre_eV": -6.39, "lower_mark_eV": -6.5, "upper_mark_eV": -6.1}, "Rb 4p": {"electrons_per_atom": 6.0, "centre_eV": -8.83, "lower_mark_eV": -9.0, "upper_mark_eV": -8.7}, "Tl 6s": {"electrons_per_atom": 1.9, "centre_eV": -2.91, "lower_mark_eV": -3.7, "upper_mark_eV": 0.0}, "Tl 6p": {"electrons_per_atom": 0.7, "centre_eV": null, "lower_mark_eV": null, "upper_mark_eV": -1.1}, "Cl 3p": {"electrons_per_atom": 5.8, "centre_eV": -1.0, "lower_mark_eV": -1.5, "upper_mark_eV": -0.7}}, "shares_within_0.3_eV_of_the_valence_band_top_percent": {"Cl 3p": 73, "Tl 6s": 25, "the rest": 3}, "shares_within_0.3_eV_of_the_conduction_band_bottom_percent": {"Tl 6p": 65, "Cl 3p": 5, "the rest": 30}, "shares_of_the_highest_filled_state_percent": {"Cl 3p": 73, "Tl 6s": 25, "the rest": 2}, "shares_of_the_lowest_empty_state_percent": {"Tl 6p": 60, "Cl 3p": 4, "the rest": 36}}, "structure": {"cell": {"a": 20.499, "b": 4.682, "c": 9.428, "beta": 103.76}, "sites": [["Cs", "4i", 0.3349, 0, 0.1694], ["Rb", "2a", 0, 0, 0], ["Rb", "4i", 0.3327, 0, 0.6639], ["Tl", "2c", 0, 0, 0.5], ["Cl", "4i", 0.1628, 0, 0.094], ["Cl", "4i", 0.164, 0, 0.5703], ["Cl", "4i", 0.4954, 0, 0.7425]], "relaxed_in": "r²SCAN+rVV10", "starting_structure": "a calculated one from the Alexandria database"}, "ground_state": {"method": "r²SCAN+rVV10", "program": "our DFT code", "energy_above_hull_meV_per_atom": 30, "magnetic_order": "none"}, "notes_on_the_results": {"notes": ["Part of Tl 6p lies far down, among the s bands, which pull its lower mark down to −13.3 eV, and can pull its centre too, which comes out at −3.30 eV, so neither is given as a value.", "The highest energy at which Cs 5p holds most of the states is −6.24 eV, and the next band begins 2.55 eV above that. The highest energy at which Rb 4p holds most of the states is −8.69 eV, and the next band begins 2.10 eV above that."]}, "run_times": {"this_property": ["Our DFT code, r²SCAN+rVV10 single point with density of states (12 atoms, 108 k-points, 864-point k-mesh for the density of states): 78 s on 16 vCPUs (Intel Xeon)."]}}